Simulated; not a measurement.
{"formula": "Sr2MnN3", "space_group": "Cmce", "property": "electric field gradients and quadrupole couplings", "method": {"name": "r²SCAN", "program": "dft", "known_error": "In our tests on 74 crystals, none a known magnet or with a U, 83 quadrupole couplings lay typically 10% from the measured ones, but small ones can be far off, and in four salts with nearly degenerate d orbitals Fe's Mössbauer splittings were mostly 1.6 to 3 times too large."}, "notes": ["The gradients are for atoms at rest. Vzz is the tensor's principal value of largest size. A coupling is the size of eQVzz/h, for the isotope's tabulated quadrupole moment Q (Stone, IAEA, INDC(NDS)-0833, 2021). A site's number counts its element's sites in the structure's order.", "The gradients are those of the magnetic state, whose order, uneven filling of the orbitals or slight distortion can give a site a gradient or an asymmetry that the structure's symmetry forbids. Where it makes a site's atoms differ, the largest is given. An NQR line leaves out the hyperfine field of that order, which would split it.", "The remaining notes are on the crystal's structure and ground state.", "r²SCAN can choose the wrong magnetic order, or give one to a crystal that really has none."], "caution": "Some of these results are doubtful; see the notes after them.", "values": {"sites": {"Sr1": {"Vzz_1e21_V_per_m2": -5.88, "asymmetry": 0.62, "isotope": "87Sr", "quadrupole_coupling_size_MHz": 43.3, "highest_NQR_line_MHz": 6.99}, "Sr2": {"Vzz_1e21_V_per_m2": -4.75, "asymmetry": 0.1, "isotope": "87Sr", "quadrupole_coupling_size_MHz": 35.0, "highest_NQR_line_MHz": 5.83}, "Mn": {"Vzz_1e21_V_per_m2": 0.95, "asymmetry": 0.64, "Vzz_axis": "at 22° to its shortest bond (to N)", "isotope": "55Mn", "quadrupole_coupling_size_MHz": 7.62, "highest_NQR_line_MHz": 2.14}, "N1": {"Vzz_1e21_V_per_m2": -1.24, "asymmetry": 0.99, "isotope": "14N", "quadrupole_coupling_size_MHz": 0.614, "highest_NQR_line_MHz": 0.613}, "N2": {"Vzz_1e21_V_per_m2": 0.8, "asymmetry": 0.44, "isotope": "14N", "quadrupole_coupling_size_MHz": 0.393, "highest_NQR_line_MHz": 0.338}, "N3": {"Vzz_1e21_V_per_m2": -1.3, "asymmetry": 0.95, "isotope": "14N", "quadrupole_coupling_size_MHz": 0.64, "highest_NQR_line_MHz": 0.632}}}, "structure": {"cell": {"a": 5.578, "b": 10.903, "c": 12.208}, "sites": [["Sr", "8f", 0, 0.0569, 0.1448], ["Sr", "8f", 0, 0.1402, 0.5777], ["Mn", "8f", 0, 0.2457, 0.3355], ["N", "8e", 0.25, 0.281, 0.25], ["N", "8f", 0, 0.089, 0.366], ["N", "8f", 0, 0.1606, 0.9507]], "relaxed_in": "r²SCAN", "starting_structure": "a guess, made by putting other elements into another crystal's structure, and relaxing or resizing it with learned potentials"}, "ground_state": {"method": "r²SCAN", "program": "dft", "energy_above_hull_meV_per_atom": 8, "magnetic_order": "antiferromagnetic"}, "notes_on_the_results": {"notes": ["By Löwdin's projections, Mn's d orbitals hold 5.41 electrons, and dxy + dx²−y² − (dxz + dyz)/2 − dz² is +0.05, with z along the axis of Vzz. These counts move charge from anions to cations, so they compare only between sites with like neighbours, and to about 0.03 electron. A positive imbalance makes Vzz more positive, but uneven p orbitals, which aren't counted, often outweigh it.", "Where the asymmetry is near 1, Vzz's sign and axis say little.", "The remaining notes are on the crystal's structure and ground state.", "The crystal's relaxation began in space group C2/c with 24 atoms in the primitive cell, and ended within 0.03 Å of the higher symmetry of space group Cmce.", "The crystal lies 8 meV per atom above another structure of this formula, one built by analogy with a form of Sr₂CrN₃, in space group P-1.", "Without a U, the gap in r²SCAN of a compound with moments on an open d shell can be several times too narrow."]}, "run_times": {"this_property": ["r²SCAN single point with electric field gradients (24 atoms, 147 k-points, spin-polarised): 75 s on 16 vCPUs (AMD EPYC).", "r²SCAN single point (24 atoms, 147 k-points, spin-polarised): 72 s on 16 vCPUs (AMD EPYC).", "Together these used 39 vCPU-minutes."]}}